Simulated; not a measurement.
{"formula": "C2H9CoNO7P2", "space_group": "P-1", "property": "band gap and magnetic moments under pressure", "method": {"name": "r²SCAN+U+rVV10 (U = 2.3 eV on Co), from cells of slightly less and more volume with the shape and atoms relaxed, at 0 K", "program": "dft", "known_error": "In our tests of r²SCAN on nine mostly stiff crystals without moments, the gap's dE/d ln V was on average 1.0 eV from the measured one and its dE/dP 7 meV per GPa, though a soft crystal's error per GPa can be many times that, and those tests say nothing of a magnet's slopes."}, "notes": ["Its molecules, chains or layers are only weakly bound to one another, so the modulus, and any slope per GPa, is rough.", "The remaining notes are on the crystal's structure and ground state.", "In our tests on oxides, the gap in r²SCAN with a U missed measured ones by 0.5 eV on average, and was about as often too wide as too narrow.", "r²SCAN+U+rVV10 can choose the wrong magnetic order, or give one to a crystal that really has none."], "caution": "Some of these results are doubtful; see the notes after them.", "values": {"gap_slope_with_pressure_meV_per_GPa": -7.4, "gap_slope_with_log_volume_eV": 0.28, "least_direct_gap_slope_with_log_volume_eV": 0.29, "log_moment_slope_with_log_volume": 0.0, "hydrostatic_bulk_modulus_GPa": 37.1}, "structure": {"cell": {"a": 5.467, "b": 7.659, "c": 9.795, "alpha": 71.08, "beta": 82.51, "gamma": 87.78}, "sites": [["N", "2i", 0.2001, 0.1425, 0.3659], ["H", "2i", 0.0425, 0.1782, 0.3156], ["H", "2i", 0.1332, 0.7946, 0.0634], ["H", "2i", 0.1577, 0.1208, 0.476], ["H", "2i", 0.1979, 0.3886, 0.0365], ["H", "2i", 0.2404, 0.8438, 0.8415], ["H", "2i", 0.2599, 0.1509, 0.0605], ["H", "2i", 0.2846, 0.0297, 0.3446], ["H", "2i", 0.3139, 0.2579, 0.3307], ["H", "2i", 0.4883, 0.3205, 0.968], ["Co", "2i", 0.1688, 0.6361, 0.3637], ["C", "2i", 0.1943, 0.3181, 0.8428], ["C", "2i", 0.2909, 0.2917, 0.9864], ["P", "2i", 0.2843, 0.5464, 0.71], ["P", "2i", 0.2887, 0.1424, 0.7552], ["O", "2i", 0.0744, 0.6825, 0.1415], ["O", "2i", 0.1051, 0.1583, 0.648], ["O", "2i", 0.1303, 0.5579, 0.5864], ["O", "2i", 0.2093, 0.6963, 0.7767], ["O", "2i", 0.2438, 0.9512, 0.8824], ["O", "2i", 0.4389, 0.4592, 0.331], ["O", "2i", 0.4419, 0.8405, 0.307]], "relaxed_in": "r²SCAN+U+rVV10 (U = 2.3 eV on Co)", "starting_structure": "a measured one from the Crystallography Open Database"}, "ground_state": {"method": "r²SCAN+U+rVV10", "program": "dft", "energy_above_hull_meV_per_atom": 89, "band_gap_eV": 3.81, "magnetic_order": "antiferromagnetic"}, "notes_on_the_results": {"notes": ["With 2% less and more volume (steps of 0.02 in ln V), and the shape and atoms relaxed, in the same magnetic order, the pressure changes by +0.80 and −0.68 GPa, which is a bulk modulus of 37.1 GPa. Each 1% of volume changes a by 0.18%, b by 0.23% and c by 0.72%, and the angles too.", "The r²SCAN+U+rVV10 gap changes by −6 meV when squeezed and by +5 meV when stretched, so dE/d ln V is 0.28 eV and dE/dP is −7.4 meV per GPa.", "The gap stays direct, so the least direct gap has nearly the same slope.", "The integral of the spin density's size, which is 0.14 μB per atom, changes by +0.01% when squeezed and by −0.01% when stretched, so d ln m/d ln V is 0.00.", "A slope of under 1 eV in the volume is within the method's error, so even its sign is unsure."]}, "run_times": {"this_property": ["r²SCAN+U+rVV10 relaxation in a fixed cell, 11 runs (88 atoms, 60 k-points, spin-polarised): from 1.8 min (6 steps) to 7.5 min (8 steps) on 16 vCPUs, summing to 42 min.", "r²SCAN+U+rVV10 single point with band energies, 3 runs (88 atoms, 60 k-points, bands at 66 k-points, spin-polarised): 2.2 to 5.4 min each on 16 vCPUs (Intel Xeon), summing to 10 min.", "Together these used 14 vCPU-hours."]}}